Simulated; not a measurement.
{"formula": "C2H3Cl3GaN", "space_group": "Pnma", "property": "orbital make-up of the electronic states", "method": {"name": "r²SCAN+rVV10, with Löwdin's projections of the states", "program": "our DFT code", "known_error": "In our tests on 61 crystals, our DFT code and VASP agreed within 0.05 eV on a centre and 1 point on a share nine times in ten, but another choice of orbitals often changes a share by 10 to 60% of itself, and typically moves a centre by 0.1 eV, or by 0.3 for an early metal's d and 0.7 for a metal's p."}, "notes": ["Our DFT code projects the states on free atoms' orbitals, made orthogonal by Löwdin's method, and our own script averages over energy, so counts and shares are approximate.", "A shell's centre is the mean energy of the middle 80% of its filled states, over all its element's atoms, and its marks are the means around their 10% and 90% points. Its count includes its share of the bonds, so a formally empty shell has one too.", "What a shell has below the lowest energy that is counted, as in the 2s bands of N, O and F, is left out, so its count can be short.", "Energies are from the valence-band top, and states are counted down to −12 eV, or −17 for Ga 4s. A shell may have gaps between its marks, so its centre is a mean and needn't be a level. Weight in a distant band can pull a mark far out, and the centre too.", "The shares of the highest filled and the lowest empty state are means over any states that are degenerate with them. Those within 0.3 eV can differ, since a flatter band nearby can outweigh that state.", "The rest of the states lies in shells that aren't named, such as most elements' outer s, or in no orbital, as between the atoms.", "The remaining notes are on the crystal's structure and ground state.", "In a crystal of molecules, the gap in r²SCAN+rVV10 was typically 35 to 45% narrower than by G₀W₀ in our tests."], "structure": {"cell": {"a": 9.061, "b": 7.246, "c": 10.917}, "sites": [["Ga", "4c", 0.0881, 0.25, 0.1454], ["C", "4c", 0.149, 0.25, 0.5512], ["C", "4c", 0.287, 0.25, 0.4884], ["N", "4c", 0.3983, 0.25, 0.4382], ["H", "4c", 0.0595, 0.25, 0.4842], ["H", "8d", 0.1419, 0.127, 0.6087], ["Cl", "4c", 0.2501, 0.25, 1.001], ["Cl", "8d", 0.0923, 0.0016, 0.2534]], "relaxed_in": "r²SCAN+rVV10", "starting_structure": "a measured one from the Crystallography Open Database"}, "values": {"filled_shells": {"Ga 4s": {"electrons_per_atom": 0.8, "centre_eV": -7.83, "lower_mark_eV": -14.2, "upper_mark_eV": -3.5}, "Ga 4p": {"electrons_per_atom": 0.9, "centre_eV": -2.73, "lower_mark_eV": -6.4, "upper_mark_eV": -1.0}, "C 2p": {"electrons_per_atom": 2.6, "centre_eV": -4.43, "lower_mark_eV": -5.8, "upper_mark_eV": -2.2}, "N 2p": {"electrons_per_atom": 3.6, "centre_eV": -3.75, "lower_mark_eV": -7.2, "upper_mark_eV": -1.9}, "H 1s": {"electrons_per_atom": 0.6, "centre_eV": -4.35, "lower_mark_eV": -6.1, "upper_mark_eV": -2.3}, "Cl 3p": {"electrons_per_atom": 5.4, "centre_eV": -0.9, "lower_mark_eV": -2.9, "upper_mark_eV": -0.2}}, "shares_within_0.3_eV_of_the_valence_band_top_percent": {"Cl 3p": 98, "C 2p": 1, "the rest": 1}, "shares_within_0.3_eV_of_the_conduction_band_bottom_percent": {"C 2p": 40, "N 2p": 23, "H 1s": 9, "Ga 4p": 8, "Ga 4s": 6, "Cl 3p": 5, "the rest": 8}, "shares_of_the_highest_filled_state_percent": {"Cl 3p": 100}, "shares_of_the_lowest_empty_state_percent": {"Ga 4s": 49, "Cl 3p": 23, "H 1s": 4, "Ga 4p": 2, "N 2p": 1, "C 2p": 1, "the rest": 21}}, "ground_state": {"method": "r²SCAN+rVV10", "program": "our DFT code", "energy_above_hull_meV_per_atom": 200, "magnetic_order": "none"}, "run_times": {"this_property": ["Our DFT code, r²SCAN+rVV10 single point with density of states (40 atoms, 36 k-points, 240-point k-mesh for the density of states): 79 s on 16 vCPUs (Intel Xeon)."]}}